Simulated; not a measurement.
{"formula": "Ca3Pd7P2", "space_group": "Cmmm", "property": "relaxed structure and formation energy", "method": {"name": "r²SCAN", "program": "dft", "known_error": "On alloys and other crystals with few anions or none in our tests, it missed measured formation enthalpies by 0.05 eV per atom and volumes by 1.5% on average. Its competing phases and elements may have used any of our builds. Put on one zero, their energies agreed within 0.13 meV per atom in nine of ten, but about one magnetic run in fifty ended in another state."}, "notes": ["A learned potential took the relaxation's first steps, and DFT finished it. No distortion of lower symmetry was looked for, except any that an order of spins or orbitals brings, so the crystal may be unstable against one.", "The hull is built from a list of measured and predicted phases of these elements, in the same method. Most of those were relaxed by a learned potential and then loosely by DFT, which in a few left the potential's cell as it was.", "In our tests the cohesive energies of 22 transition metals missed by 0.4 eV per atom on average, and a compound carries its elements' errors in proportion.", "The states at the Fermi level are averaged over about 0.1 eV.", "A label such as Ca1 counts that element's sites, in the structure's order.", "The formation energy is relative to fcc Ca, fcc Pd (ferromagnetic in r²SCAN, unlike the real metal; the moments lower that metal by about 10 meV per Pd atom) and black P (measured enthalpies usually start from red P or else from white P, which lies higher).", "Our list of phases has no other structure of this formula, so none was compared."], "structure": {"cell": {"a": 4.105, "b": 25.729, "c": 4.075}, "sites": [["Ca", "2a", 0, 0, 0], ["Ca", "4i", 0, 0.18, 0], ["Pd", "2c", 0.5, 0, 0.5], ["Pd", "4i", 0, 0.4173, 0], ["Pd", "4j", 0, 0.0826, 0.5], ["Pd", "4j", 0, 0.2825, 0.5], ["P", "4j", 0, 0.3717, 0.5]], "relaxed_in": "r²SCAN", "before_relaxation": {"source": "a calculated one from the Alexandria database", "space_group": "Cmmm", "cell": {"a": 4.141, "b": 26.001, "c": 4.095}, "sites": [["Ca", "2a", 0, 0, 0], ["Ca", "4i", 0, 0.1801, 0], ["Pd", "2c", 0.5, 0, 0.5], ["Pd", "4i", 0, 0.417, 0], ["Pd", "4j", 0, 0.0831, 0.5], ["Pd", "4j", 0, 0.2828, 0.5], ["P", "4j", 0, 0.3715, 0.5]]}}, "values": {"formation_energy_eV_per_atom": -0.832, "energy_above_hull_meV_per_atom": 50, "cohesive_energy_eV_per_atom": 4.31, "band_gap_eV": 0.0, "states_at_fermi_level_per_eV_per_atom": 0.52, "unenhanced_sommerfeld_coefficient_mJ_per_K2_per_mol_of_atoms": 1.23, "density_g_per_cm3": 7.15, "volume_Å3_per_atom": 17.93, "magnetic_order": "none", "dimensions_of_bonding": 3, "is_polar": false, "nearest_neighbours_Å": {"Pd–P": 2.29, "Ca–Pd": 2.89}, "neighbours": {"Ca1": "12 Pd (4 at 2.89, 4 at 2.94 and 4 at 2.96 Å) [cuboctahedron]", "Ca2": "10 Pd at 3.05 to 3.33 Å and 4 P at 3.18 Å", "Pd1": "4 Ca at 2.89 Å and 8 Pd at 2.95 Å", "Pd2 and Pd3": "2 P at 2.35 to 2.37 Å (120° apart), 6 Pd at 2.89 to 2.95 Å and 4 Ca at 2.94 to 3.24 Å", "Pd4": "1 P at 2.29 Å, 2 Pd at 2.65 Å and 6 Ca (4 at 3.05 and 2 at 3.33 Å)", "P": "5 Pd (1 at 2.29, 2 at 2.35 and 2 at 2.37 Å) and 4 Ca at 3.18 Å"}, "lowest_mixture_of_other_formulas": [{"formula": "Ca2Pd6P", "space_group": "R-3m", "share_of_atoms": 0.75, "formation_energy_eV_per_atom": -0.799, "structure_is_by_analogy": true}, {"formula": "CaPdP", "space_group": "Pmc2_1", "share_of_atoms": 0.25, "formation_energy_eV_per_atom": -1.133, "structure_is_by_analogy": true}], "energy_above_that_mixture_meV_per_atom": 50}, "notes_on_the_results": {"notes": ["Through its 4 P, Ca2 shares edges with 4 Ca, and corners with 4 Ca (Ca–P–Ca 131°). That count leaves out Pd.", "The relaxed crystal is itself among the listed phases, one from Alexandria.", "No lower state came from starting with parallel spins."]}, "run_times": {"relaxation_and_ground_state": ["The learned potential PET-MAD, first guess at the structure, which DFT may not use (12 atoms): 17 s on 4 vCPUs (AMD EPYC).", "r²SCAN single point, 5 runs (12 atoms): from 13 s (144 k-points, light settings) to 32 s (384 k-points) on 4 vCPUs (AMD EPYC), summing to 1.8 min.", "r²SCAN relaxation (12 atoms, 243 k-points, 5 steps): 14 s on 16 vCPUs (AMD EPYC).", "r²SCAN single point with band energies (12 atoms, 196 k-points, bands at 204 k-points): 22 s on 16 vCPUs (AMD EPYC).", "Together these used 18 vCPU-minutes."]}}